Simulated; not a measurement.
{"formula": "Sr3Ag9Al2", "space_group": "Immm", "property": "relaxed structure and formation energy", "method": {"name": "r²SCAN", "program": "dft", "known_error": "On alloys and other crystals with few anions or none in our tests, it missed measured formation enthalpies by 0.05 eV per atom and volumes by 1.5% on average. Its competing phases and elements may have used any of our builds. Put on one zero, their energies agreed within 0.13 meV per atom in nine of ten, but about one magnetic run in fifty ended in another state."}, "notes": ["A learned potential took the relaxation's first steps, and DFT finished it. No distortion of lower symmetry was looked for, except any that an order of spins or orbitals brings, so the crystal may be unstable against one.", "The hull is built from a list of measured and predicted phases of these elements, in the same method. Most of those were relaxed by a learned potential and then loosely by DFT, which in a few left the potential's cell as it was.", "In our tests the cohesive energies of 22 transition metals missed by 0.4 eV per atom on average, and a compound carries its elements' errors in proportion.", "The states at the Fermi level are averaged over about 0.1 eV.", "A label such as Sr1 counts that element's sites, in the structure's order.", "The formation energy is relative to fcc Sr (ferromagnetic in r²SCAN, unlike the real metal; the moments lower that metal by about 8 meV per Sr atom), fcc Ag and fcc Al.", "Our list of phases has no other structure of this formula, so none was compared."], "values": {"formation_energy_eV_per_atom": -0.188, "energy_above_hull_meV_per_atom": 73, "cohesive_energy_eV_per_atom": 2.93, "band_gap_eV": 0.0, "states_at_fermi_level_per_eV_per_atom": 0.4, "unenhanced_sommerfeld_coefficient_mJ_per_K2_per_mol_of_atoms": 0.94, "density_g_per_cm3": 6.81, "volume_Å3_per_atom": 22.44, "magnetic_order": "none", "dimensions_of_bonding": 3, "is_polar": false, "nearest_neighbours_Å": {"Ag–Al": 2.69, "Ag–Ag": 2.74, "Sr–Ag": 3.27}, "neighbours": {"Sr1": "12 Ag (4 at 3.27 and 8 at 3.54 Å), 4 Al at 3.71 Å and 2 Sr at 4.06 Å", "Sr2": "14 Ag at 3.27 to 3.77 Å, 2 Al at 3.40 Å and 1 Sr at 4.06 Å", "Ag1": "4 Ag at 2.74 Å, 4 Al at 3.18 Å and 4 Sr at 3.49 Å", "Ag2": "5 Ag at 2.74 to 3.19 Å, 2 Al at 2.81 Å and 4 Sr (1 at 3.27, 2 at 3.37 and 1 at 3.77 Å)", "Ag3": "1 Al at 2.69 Å, 4 Ag (2 at 2.79, 1 at 2.89 and 1 at 2.93 Å) and 5 Sr (2 at 3.27, 2 at 3.54 and 1 at 3.65 Å)", "Al": "8 Ag (2 at 2.69, 4 at 2.81 and 2 at 3.18 Å) and 4 Sr (2 at 3.40 and 2 at 3.71 Å)"}, "lowest_mixture_of_other_formulas": [{"formula": "Sr2Ag6Al3", "space_group": "R-3c", "share_of_atoms": 0.524, "formation_energy_eV_per_atom": -0.286, "structure_is_by_analogy": true}, {"formula": "SrAg5", "space_group": "P6/mmm", "share_of_atoms": 0.238, "formation_energy_eV_per_atom": -0.181, "structure_is_from": "the Materials Project"}, {"formula": "SrAg2", "space_group": "Imma", "share_of_atoms": 0.238, "formation_energy_eV_per_atom": -0.287, "structure_is_from": "the Materials Project"}], "energy_above_that_mixture_meV_per_atom": 73}, "structure": {"cell": {"a": 4.628, "b": 10.166, "c": 13.355}, "sites": [["Sr", "2a", 0, 0, 0], ["Sr", "4i", 0, 0, 0.3044], ["Ag", "2d", 0.5, 0, 0.5], ["Ag", "8l", 0, 0.2804, 0.1193], ["Ag", "8l", 0, 0.3577, 0.3308], ["Al", "4h", 0, 0.2145, 0.5]], "relaxed_in": "r²SCAN", "before_relaxation": {"source": "a calculated one from the Alexandria database", "space_group": "Immm", "cell": {"a": 4.602, "b": 10.456, "c": 13.478}, "sites": [["Sr", "2a", 0, 0, 0], ["Sr", "4i", 0, 0, 0.307], ["Ag", "2d", 0.5, 0, 0.5], ["Ag", "8l", 0, 0.2807, 0.1184], ["Ag", "8l", 0, 0.3612, 0.3323], ["Al", "4h", 0, 0.2157, 0.5]]}}, "notes_on_the_results": {"notes": ["No lower state came from starting with parallel spins."]}, "run_times": {"relaxation_and_ground_state": ["The learned potential PET-MAD, first guess at the structure, which DFT may not use (14 atoms): 16 s on 4 vCPUs (AMD EPYC).", "r²SCAN single point, 2 runs (14 atoms): 14 s (135 k-points, light settings) and 20 s (45 k-points, spin-polarised) on 4 vCPUs (Intel Xeon).", "r²SCAN single point, 3 runs (14 atoms): from 9 s (135 k-points, spin-polarised, light settings) to 13 s (288 k-points) on 16 vCPUs (AMD EPYC), summing to 33 s.", "r²SCAN relaxation, 2 runs (14 atoms, 5 steps): 9 s (135 k-points) and 50 s (288 k-points) on 16 vCPUs.", "r²SCAN single point with band energies (14 atoms, 135 k-points, bands at 148 k-points): 37 s on 16 vCPUs (Intel Xeon).", "Together these used 38 vCPU-minutes."]}}